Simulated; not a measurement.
{"formula": "La4YTe7", "space_group": "Cm", "property": "Bader charges", "method": {"name": "r²SCAN+rVV10, with Bader's analysis of the density", "program": "our DFT code", "known_error": "In our tests on over 100 crystals, our DFT code's and VASP's mean charges of an element differed by 0.01 e in the median, and by about 0.3 e at most, in perchlorates, where our DFT code's match a calculation with all the electrons."}, "notes": ["Sites are numbered by element in the order of the structure's list, and are given only where an element's atoms differ by 0.05 e or more.", "A Bader charge is not an oxidation state: in a salt it's usually smaller, and in an alloy it also counts how the atoms share the space.", "Our own script averages the atoms' charges, and gives any maximum of the density on a bond between two like atoms of a non-metal or metalloid to those atoms.", "Electrons between the atoms, as in an electride, count as an atom's unless the density has a maximum there.", "The values leave out spin–orbit coupling."], "values": {"mean_charges_e": {"La": 1.7, "Y": 1.82, "Te": -1.23}, "charges_of_unlike_sites_e": {"La1": 1.67, "La2": 1.67, "La3": 1.73, "La4": 1.72, "Te1": -1.2, "Te2": -1.3, "Te3": -1.2, "Te4": -1.29, "Te5": -1.21, "Te6": -1.26, "Te7": -1.15}, "mean_basin_volumes_Å3": {"La": 24.0, "Y": 16.8, "Te": 44.6}}, "structure": {"cell": {"a": 14.824, "b": 4.414, "c": 13.435, "beta": 105.02}, "sites": [["La", "2a", 0, 0, 0], ["La", "2a", 0.111, 0, 0.4336], ["La", "2a", 0.3032, 0, 0.2003], ["La", "2a", 0.6992, 0, 0.8126], ["Y", "2a", 0.8816, 0, 0.5787], ["Te", "2a", 0.0342, 0, 0.7782], ["Te", "2a", 0.2668, 0, 0.6548], ["Te", "2a", 0.3379, 0, 0.9551], ["Te", "2a", 0.4854, 0, 0.4998], ["Te", "2a", 0.6618, 0, 0.0557], ["Te", "2a", 0.7396, 0, 0.36], ["Te", "2a", 0.9635, 0, 0.2197]], "relaxed_in": "r²SCAN+rVV10", "starting_structure": "a calculated one from the Alexandria database"}, "ground_state": {"method": "r²SCAN+rVV10", "program": "our DFT code", "energy_above_hull_meV_per_atom": 31, "magnetic_order": "none"}, "notes_on_the_results": {"notes": ["The remaining notes are on the crystal's structure and ground state.", "The ground state's Fermi level lies about 0.8 eV above a gap of about 0.5 eV, with 1 electron between them for every 12 atoms."]}, "run_times": {"this_property": ["Our DFT code, r²SCAN+rVV10 single point with Bader charges (12 atoms, 225 k-points): 40 s on 16 vCPUs (AMD EPYC)."]}}